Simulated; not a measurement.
{"material": "amorphous Y₀.₈Si₀.₂O₁.₆ on monolayer WSe₂", "family": "amorphous insulators on monolayer channels", "design": {"channel": "WSe2", "host": "Y", "guest": "Si", "share": 0.2, "nitrogen": 0}, "what": "one cell of amorphous Y₀.₈Si₀.₂O₁.₆", "formula": "Y32O64Si8", "method": "Quenched from the melt with the learned potential PET-MAD, which also gave the vibrations, and relaxed with its cell in r²SCAN (our DFT code). The gap with vibrations is from one snapshot, so its difference from the gap at rest is noisy. A gap is at Γ. It passes over one filled level for every 20 anions, and up to as many empty ones that are spread over fewer than ten atoms. The optical permittivity is from r²SCAN in VASP.", "check_against_measurements": {"summary": "This method failed its check, against 20 barriers for holes by photoemission on MoS₂ and WS₂ of one or more layers. A change of insulator was 1.31 eV off (root mean square), where 0.5 was allowed and predicting no change gives 1.28. The values were 1.0 eV off, and the worst, one each of TiO₂ and ZnO, 2.5 eV. Three changes of channel on silica were 0.95 eV off, against 0.57. Six conduction edges by internal photoemission were from 0.4 eV too low to 1.4 eV too high. These figures are from before hydrogen was tethered to the anions in the melt. The channel's gap, which the barrier for electrons subtracts, is unchecked, as are the density, the permittivity and the bonds.", "properties": {}}, "caveats": ["By our own rule, a cell is partly crystallised if its cations' strongest Bragg peak is over half a perfect crystal's. Glassy ones have 0.15 to 0.4 of it, and some lie between.", "The hybrid's gaps of these glasses can miss those of real films by about 2 eV either way. Silica's is 9.9 eV against a measured 8.9 (Afanas'ev and Stesmans, 2000)."], "quench_ps": 13.8, "partly_crystallised": false, "density_g_cm3": 4.826, "optical_permittivity_zz": 3.661, "gap_ev": {"r2scan": 4.697, "hse06": 5.692, "dielectric_dependent_pbe0": 6.645, "dielectric_dependent_pbe0_with_vibrations": 6.556}, "cations": {"Si": {"anions_around": 4.0, "median_bond_angstrom": 1.629}, "Y": {"anions_around": 6.906, "median_bond_angstrom": 2.324}}, "largest_force_left_ev_angstrom": 0.031, "structure_from_learned_potential": {"lattice_angstrom": [[11.345, 0.0, 0.0], [0.0, 11.345, 0.0], [0.0, 0.0, 11.345]], "sites_fractional": [["O", 0.4636, 0.5067, 0.6046], ["Y", 0.1383, 0.7028, 0.4436], ["Y", 0.4435, 0.1285, 0.6034], ["Y", 0.849, 0.5937, 0.7823], ["O", 0.5652, 0.0442, 0.4591], ["O", 0.6972, 0.6507, 0.6584], ["O", 0.7091, 0.9495, 0.1977], ["Y", 0.8397, 0.974, 0.8332], ["Si", 0.5179, 0.5983, 0.2307], ["Y", 0.0824, 0.1404, 0.6914], ["O", 0.5275, 0.3607, 0.0475], ["O", 0.8608, 0.7582, 0.1932], ["Y", 0.651, 0.423, 0.6479], ["Y", 0.1384, 0.191, 0.1083], ["O", 0.2063, 0.329, 0.2416], ["O", 0.6099, 0.2613, 0.5569], ["O", 0.4277, 0.5926, 0.1193], ["O", 0.5648, 0.2158, 0.2367], ["Y", 0.6024, 0.5273, 0.9717], ["O", 0.2095, 0.5109, 0.7213], ["Y", 0.8061, 0.6157, 0.3056], ["Si", 0.3342, 0.8395, 0.5667], ["O", 0.4689, 0.7816, 0.5934], ["O", 0.7402, 0.9171, 0.6596], ["O", 0.3286, 0.9725, 0.6148], ["Y", 0.6288, 0.3294, 0.3753], ["O", 0.2404, 0.0911, 0.2539], ["Y", 0.8471, 0.7816, 0.5725], ["O", 0.6466, 0.6149, 0.165], ["Y", 0.1561, 0.4249, 0.8939], ["O", 0.343, 0.8501, 0.0605], ["O", 0.3567, 0.4846, 0.9108], ["Y", 0.6593, 0.2201, 0.0686], ["O", 0.2362, 0.9835, 0.9099], ["O", 0.5794, 0.0821, 0.7404], ["O", 0.7864, 0.14, 0.942], ["O", 0.3483, 0.2583, 0.7114], ["Y", 0.8706, 0.2772, 0.8416], ["O", 0.7694, 0.6523, 0.9537], ["O", 0.813, 0.3175, 0.204], ["O", 0.0218, 0.5777, 0.8835], ["Y", 0.0957, 0.7193, 0.7544], ["Y", 0.5993, 0.8042, 0.7415], ["O", 0.0335, 0.9975, 0.8349], ["Y", 0.2644, 0.6685, 0.0504], ["O", 0.7797, 0.3955, 0.9947], ["Si", 0.011, 0.9514, 0.4546], ["O", 0.8676, 0.8844, 0.01], ["O", 0.5206, 0.1267, 0.9623], ["Si", 0.554, 0.027, 0.8687], ["O", 0.8817, 0.1351, 0.6984], ["O", 0.9731, 0.5994, 0.3902], ["Y", 0.2905, 0.3967, 0.5779], ["O", 0.653, 0.9261, 0.9024], ["O", 0.1836, 0.695, 0.2335], ["O", 0.0349, 0.8435, 0.548], ["O", 0.995, 0.3226, 0.0488], ["O", 0.843, 0.415, 0.6948], ["O", 0.9193, 0.5201, 0.1516], ["Y", 0.3788, 0.6051, 0.7591], ["O", 0.2917, 0.8316, 0.4296], ["O", 0.981, 0.6224, 0.629], ["O", 0.4991, 0.4734, 0.3], ["O", 0.2927, 0.7541, 0.8606], ["O", 0.8666, 0.9633, 0.4472], ["Y", 0.1004, 0.4971, 0.2583], ["Y", 0.4271, 0.1169, 0.3122], ["Y", 0.566, 0.6319, 0.4907], ["Y", 0.6977, 0.811, 0.062], ["O", 0.5034, 0.7062, 0.3217], ["O", 0.2741, 0.2751, 0.0012], ["Si", 0.8944, 0.251, 0.3106], ["Y", 0.434, 0.2965, 0.8782], ["O", 0.2477, 0.7374, 0.6249], ["Si", 0.1009, 0.9456, 0.949], ["O", 0.1171, 0.2976, 0.5702], ["Y", 0.3558, 0.4015, 0.1298], ["O", 0.0585, 0.2746, 0.8204], ["O", 0.0982, 0.8016, 0.963], ["O", 0.0734, 0.0698, 0.5021], ["Si", 0.882, 0.3945, 0.0944], ["Y", 0.9076, 0.9523, 0.1961], ["O", 0.7179, 0.7464, 0.4262], ["Y", 0.6036, 0.8917, 0.346], ["O", 0.7961, 0.2159, 0.4056], ["O", 0.9741, 0.1479, 0.2535], ["O", 0.703, 0.4928, 0.4461], ["O", 0.1831, 0.5024, 0.0803], ["O", 0.4417, 0.941, 0.2631], ["O", 0.9862, 0.3487, 0.3616], ["Y", 0.7412, 0.0926, 0.5602], ["O", 0.0737, 0.0052, 0.0757], ["O", 0.0599, 0.9036, 0.3278], ["O", 0.1793, 0.508, 0.4489], ["Y", 0.9953, 0.4532, 0.5412], ["Y", 0.1552, 0.2124, 0.3941], ["Si", 0.3333, 0.8794, 0.9213], ["O", 0.3451, 0.2281, 0.4573], ["O", 0.596, 0.3995, 0.8225], ["O", 0.9059, 0.7829, 0.7737], ["Y", 0.9445, 0.6958, 0.0282], ["O", 0.4463, 0.9291, 0.8491], ["O", 0.5344, 0.6724, 0.8619], ["Y", 0.2574, 0.8933, 0.2446]]}, "structure_after_r2scan": {"lattice_angstrom": [[10.959, 0.442, 0.079], [0.442, 11.184, 0.049], [0.079, 0.049, 11.511]], "sites_fractional": [["O", 0.4519, 0.5181, 0.5851], ["Y", 0.1435, 0.7023, 0.4348], ["Y", 0.4571, 0.1222, 0.6043], ["Y", 0.8523, 0.5794, 0.792], ["O", 0.5788, 0.0616, 0.4477], ["O", 0.6986, 0.6401, 0.6612], ["O", 0.7387, 0.0317, 0.1898], ["Y", 0.8413, 0.9765, 0.8259], ["Si", 0.5089, 0.5696, 0.2289], ["Y", 0.1283, 0.1403, 0.6779], ["O", 0.544, 0.3434, 0.0157], ["O", 0.7971, 0.784, 0.2052], ["Y", 0.6532, 0.4417, 0.6359], ["Y", 0.1632, 0.1736, 0.0936], ["O", 0.2159, 0.3033, 0.2346], ["O", 0.6138, 0.2606, 0.5739], ["O", 0.4333, 0.569, 0.1083], ["O", 0.5316, 0.2412, 0.228], ["Y", 0.5951, 0.534, 0.9731], ["O", 0.2083, 0.5052, 0.716], ["Y", 0.7864, 0.6131, 0.3068], ["Si", 0.3322, 0.8478, 0.5861], ["O", 0.4689, 0.7924, 0.6299], ["O", 0.7293, 0.9451, 0.6503], ["O", 0.3048, 0.9878, 0.6214], ["Y", 0.5944, 0.3274, 0.3864], ["O", 0.2611, 0.0509, 0.2466], ["Y", 0.8361, 0.7746, 0.5774], ["O", 0.6492, 0.5462, 0.181], ["Y", 0.1571, 0.4221, 0.8969], ["O", 0.3772, 0.8193, 0.06], ["O", 0.3401, 0.4931, 0.9105], ["Y", 0.6717, 0.1995, 0.0812], ["O", 0.2323, 0.981, 0.9607], ["O", 0.5351, 0.1285, 0.7913], ["O", 0.7793, 0.1484, 0.9264], ["O", 0.3334, 0.2508, 0.6989], ["Y", 0.8881, 0.2698, 0.8358], ["O", 0.7397, 0.6706, 0.9396], ["O", 0.8228, 0.3172, 0.1764], ["O", 0.0249, 0.6006, 0.8945], ["Y", 0.0816, 0.7343, 0.7502], ["Y", 0.6159, 0.7842, 0.7737], ["O", 0.0493, 0.9274, 0.8333], ["Y", 0.2554, 0.6541, 0.0458], ["O", 0.8067, 0.4263, 0.9648], ["Si", 0.01, 0.9457, 0.4526], ["O", 0.851, 0.8945, 0.0133], ["O", 0.5309, 0.0695, 0.023], ["Si", 0.5362, 0.0281, 0.8898], ["O", 0.9055, 0.1265, 0.7004], ["O", 0.9632, 0.613, 0.3908], ["Y", 0.2912, 0.3968, 0.57], ["O", 0.6548, 0.931, 0.889], ["O", 0.2128, 0.6794, 0.2494], ["O", 0.025, 0.8401, 0.5521], ["O", 0.0148, 0.3279, 0.0373], ["O", 0.8491, 0.407, 0.69], ["O", 0.9181, 0.5279, 0.1488], ["Y", 0.3762, 0.6032, 0.7556], ["O", 0.3303, 0.8242, 0.4454], ["O", 0.974, 0.6187, 0.6364], ["O", 0.4577, 0.4609, 0.3047], ["O", 0.2628, 0.7644, 0.8696], ["O", 0.8608, 0.9675, 0.4329], ["Y", 0.1062, 0.49, 0.2581], ["Y", 0.4408, 0.1012, 0.3017], ["Y", 0.5335, 0.6631, 0.4843], ["Y", 0.6584, 0.8893, 0.0829], ["O", 0.4887, 0.6927, 0.2994], ["O", 0.2926, 0.2666, 0.9897], ["Si", 0.8939, 0.258, 0.2954], ["Y", 0.4415, 0.3064, 0.8568], ["O", 0.243, 0.7453, 0.6307], ["Si", 0.0919, 0.9365, 0.9667], ["O", 0.1182, 0.291, 0.5549], ["Y", 0.3754, 0.3744, 0.1294], ["O", 0.0824, 0.2603, 0.8165], ["O", 0.0862, 0.8145, 0.047], ["O", 0.0666, 0.0646, 0.4971], ["Si", 0.8921, 0.4052, 0.079], ["Y", 0.9318, 0.96, 0.184], ["O", 0.7025, 0.7497, 0.4366], ["Y", 0.6821, 0.9225, 0.3503], ["O", 0.7864, 0.2292, 0.3855], ["O", 0.9897, 0.1469, 0.2568], ["O", 0.6762, 0.4977, 0.4399], ["O", 0.186, 0.4907, 0.0881], ["O", 0.5194, 0.9238, 0.2424], ["O", 0.9791, 0.3555, 0.3512], ["Y", 0.7707, 0.1122, 0.5589], ["O", 0.0261, 0.0478, 0.0391], ["O", 0.0666, 0.8858, 0.3337], ["O", 0.174, 0.5039, 0.4455], ["Y", 0.9912, 0.4566, 0.5338], ["Y", 0.1587, 0.1964, 0.3837], ["Si", 0.3355, 0.8682, 0.9328], ["O", 0.3581, 0.2157, 0.4508], ["O", 0.5637, 0.4453, 0.7997], ["O", 0.8711, 0.7803, 0.7712], ["Y", 0.9072, 0.7071, 0.0317], ["O", 0.4349, 0.9328, 0.8532], ["O", 0.5012, 0.6831, 0.874], ["Y", 0.3311, 0.8455, 0.2513]]}, "run_times": ["r²SCAN and HSE06 on the channel in our DFT code, 2 runs (3 to 12 atoms): 24 to 45 s each on 16 vCPUs (AMD EPYC, Intel Xeon).", "melt, quench and vibrations of the glass with PET-MAD, 6 runs (104 atoms): 2,905 to 3,006 s each on 4 vCPUs (AMD EPYC).", "r²SCAN relaxation of the glass in our DFT code, 6 runs (104 atoms): 149 to 583 s each on 16 vCPUs (AMD EPYC, Intel Xeon).", "levels of the glass in our DFT code, once with HSE06 and twice with dielectric-dependent PBE0, 6 runs (104 atoms): 224 to 432 s each on 16 vCPUs (AMD EPYC, Intel Xeon).", "melt and quench of the film with PET-MAD, 16 runs (129 atoms): 1,687 to 2,812 s each on 4 vCPUs (AMD EPYC).", "relaxation of the sheet on the film with PET-MAD and D3, 16 runs (165 atoms): 199 to 352 s each on 4 vCPUs (Intel Xeon).", "r²SCAN+rVV10 relaxation of the stack in our DFT code, 16 runs (165 atoms): 76 to 188 s each on 16 vCPUs (AMD EPYC)."]}